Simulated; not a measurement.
{"material": "amorphous SiO₂/largely crystalline HfO₂ with an oxide layer of Te", "family": "dipole layers between amorphous silica and largely crystalline hafnia", "design": {"dopant": "Te", "codopant": null, "share": 50}, "added_cations_1e14_per_cm2": {"Te": 7.26}, "method": "Learned potentials made this structure. NEP89 quenched the two films, and PET-MAD relaxed them, and then, with every mass set to 25 u, melted the middle of the stack at 5000 K, held it at 3200 K for 4.5 ps, cooled it to 1400 K in 9 ps and then to 100 K, and relaxed it. r²SCAN at 500 eV (PAW, Γ point, dipole correction) then relaxed it for up to 12 steps, towards 0.12 eV/Å. Atoms tagged 0 stayed where the potentials put them, and those tagged 2 moved as one body. The undoped stacks' and crystalline oxides' values were calculated beforehand in the DFT code, with the same PAW files. A threshold shift is the vacuum step of a blank, which is the same stack with a layer of HfO₂, less this stack's.", "check_against_measurements": "This method missed its check: for six elements, differences between mean shifts were 0.32 V off, where 0.25 was allowed and predicting no change gives 0.44. That supports a large change's direction, and not its size. The other quantities are unchecked. No measured shift was compared for Te.", "limits": "There is no silicon channel, gate metal or fixed charge, and the layer was put at the interface by hand. The potentials have no explicit long-range electrostatics. PET-MAD's energies favour large dipoles more than r²SCAN's do, so it probably exaggerates differences between layers. The slab's free faces can set its gap. The melt's height is fixed by an assumed volume for each oxide, which the added thickness mostly repeats.", "note": "This is one small glass. Its step scatters from glass to glass by 0.6 to 1.2 V, depending on the layer, so only the mean of many is a prediction. A state's shares are as the DFT code divides it among the atoms, and another division would give other shares.", "zero_of_the_shifts": "The blank only adds HfO₂ to HfO₂, which should shift nothing, yet its vacuum step lies 0.26 ± 0.05 V from that of the stack with no layer, for an unknown cause. So the zero of these shifts is unsure by about that much, and those from the blank were mostly more negative than the measured ones.", "threshold_shift_of_all_cells_V": {"mean": -0.907, "standard_error": 0.072, "cells": 128, "mean_from_the_stack_with_no_layer": -0.642}, "r2SCAN": {"vacuum_step_hafnia_less_silica_eV": 0.271, "slab_gap_eV": 2.782, "highest_filled_state_shares": {"O": 0.78, "Si": 0.0, "Hf": 0.04, "Te": 0.18}, "lowest_empty_state_shares": {"O": 0.43, "Si": 0.0, "Hf": 0.02, "Te": 0.55}, "threshold_shift_V": -2.166, "largest_force_left_eV_per_angstrom": 0.099, "dopants": {"Te": {"effective_coordination_number": 3.33, "oxygen_bond_angstrom": 1.922, "share_of_its_oxygens_on_Si": 0.32, "share_of_its_oxygens_on_Hf": 0.52}}, "Si_O_Si_bridges": 44, "oxygens_on_one_Si": 9, "O_O_bonds": 0}, "structure_from_the_learned_potentials": {"cell_angstrom": [10.5, 10.5, 30.0], "elements": "O O O O Si Si O Si Si Si Si O O Si O O O O Si O O O Si O O O Si Si O Si Si Si Si O O O O Si O O O Si O Si O O O O Si O O O O O O Si Si O Si O O O O O Si O O O O Si O O Hf O O O O O O O O O O O O O O Hf O Hf O Hf O O Hf O O O O O Hf Hf O Hf O O O O O Hf O Hf Hf Hf O Hf O Hf O Hf O O O O O O Hf Hf Hf O Hf O O O Hf Hf Hf O O O O Hf Hf O O O Te Te O O Te Te O Te O O O O O Te O O O O O Te O Te", "tags": "111001101011111101001001001001000101011101111011100000110100111010100101112111121122211222112212121121212222222112221212121211122212112121121112111111111111111111111111", "positions_angstrom": [[1.307, 3.057, 10.236], [0.403, 9.378, 12.259], [7.99, 8.586, 16.658], [1.158, 9.436, 7.26], [10.282, 9.322, 8.066], [8.652, 6.065, 13.542], [6.693, 2.622, 12.227], [3.871, 9.848, 6.574], [0.549, 4.393, 13.722], [7.702, 5.45, 6.525], [4.323, 0.056, 9.342], [5.895, 10.077, 9.253], [2.083, 4.844, 13.342], [7.502, 8.705, 12.472], [3.327, 0.883, 19.072], [0.132, 3.271, 12.599], [6.388, 6.367, 6.326], [1.215, 5.623, 10.987], [8.786, 3.986, 8.918], [4.925, 8.612, 6.404], [10.207, 4.718, 9.044], [4.45, 1.598, 8.895], [5.206, 7.167, 7.087], [10.194, 1.136, 11.107], [5.641, 7.363, 8.652], [8.546, 9.056, 5.486], [1.559, 8.813, 13.226], [4.771, 2.083, 7.382], [7.656, 3.997, 5.791], [1.132, 4.593, 9.749], [1.164, 9.407, 5.648], [3.706, 4.853, 7.982], [9.131, 0.048, 5.889], [4.741, 4.771, 9.222], [3.899, 6.18, 7.046], [8.268, 3.577, 10.376], [9.299, 10.493, 7.518], [7.403, 3.98, 11.686], [4.548, 1.243, 12.977], [8.145, 4.639, 12.937], [9.624, 7.906, 7.605], [9.965, 10.038, 11.134], [2.088, 7.414, 12.702], [5.154, 2.713, 12.74], [2.073, 1.511, 12.17], [0.422, 7.996, 5.24], [3.684, 10.396, 10.801], [6.297, 5.075, 11.228], [4.757, 4.822, 10.836], [3.931, 3.467, 7.15], [6.352, 2.299, 7.25], [4.395, 0.877, 6.339], [0.125, 0.099, 5.182], [2.744, 9.601, 5.389], [6.007, 9.036, 13.169], [0.792, 2.248, 11.545], [9.46, 7.758, 5.97], [8.399, 9.698, 11.436], [7.792, 2.586, 6.596], [8.871, 6.288, 5.749], [3.774, 5.924, 11.471], [8.172, 9.294, 14.059], [6.499, 8.088, 11.1], [8.246, 1.367, 5.607], [3.304, 0.486, 12.276], [8.867, 2.793, 7.807], [0.208, 3.764, 15.148], [2.251, 5.004, 8.681], [7.91, 5.144, 8.131], [2.306, 5.939, 12.152], [3.472, 9.816, 8.162], [10.364, 9.424, 9.668], [1.982, 5.783, 19.385], [2.833, 9.81, 13.266], [1.474, 9.472, 24.815], [4.306, 6.255, 18.883], [5.819, 9.782, 20.676], [5.091, 3.652, 14.067], [5.713, 5.836, 21.055], [6.717, 5.974, 24.818], [8.393, 9.174, 21.029], [0.041, 0.66, 15.624], [1.789, 7.722, 22.998], [9.532, 9.477, 24.765], [9.528, 5.982, 24.772], [10.249, 5.815, 13.628], [8.685, 2.484, 17.528], [5.569, 0.725, 24.386], [4.319, 4.232, 22.805], [8.161, 5.978, 23.296], [6.32, 7.691, 19.576], [10.394, 2.438, 16.565], [4.319, 0.725, 22.8], [7.045, 4.227, 23.002], [7.166, 5.831, 19.586], [7.044, 0.726, 23.002], [3.158, 6.105, 21.097], [4.275, 5.984, 24.763], [8.85, 7.342, 18.949], [8.482, 2.564, 21.12], [5.573, 4.226, 24.39], [4.536, 0.853, 20.723], [7.043, 7.726, 23.004], [4.664, 4.125, 20.635], [1.792, 0.725, 22.998], [9.571, 0.726, 22.812], [9.531, 2.476, 24.767], [6.718, 9.476, 24.818], [1.79, 4.228, 22.992], [2.907, 9.474, 23.282], [4.276, 9.477, 24.755], [9.905, 0.776, 20.735], [1.945, 9.59, 19.443], [0.326, 0.724, 24.393], [9.57, 4.228, 22.813], [5.569, 7.725, 24.39], [0.434, 9.501, 20.966], [0.327, 4.225, 24.394], [8.485, 6.021, 21.194], [0.324, 7.723, 24.396], [3.221, 9.472, 21.12], [1.473, 5.971, 24.816], [2.201, 6.461, 17.36], [1.474, 2.478, 24.809], [8.336, 0.694, 19.49], [3.198, 2.432, 21.185], [7.488, 2.597, 19.233], [2.91, 5.976, 23.285], [8.159, 9.476, 23.294], [4.276, 2.477, 24.754], [9.893, 4.248, 20.736], [6.718, 2.476, 24.814], [0.681, 0.684, 19.128], [3.203, 4.058, 19.266], [8.161, 2.476, 23.292], [10.004, 7.643, 20.689], [2.908, 2.477, 23.28], [4.513, 5.496, 16.004], [5.791, 2.375, 20.783], [9.572, 7.723, 22.812], [0.544, 5.922, 20.964], [1.885, 2.5, 19.34], [4.567, 7.628, 20.63], [4.318, 7.724, 22.802], [0.695, 4.264, 19.076], [4.597, 2.715, 16.582], [6.972, 8.526, 9.396], [0.343, 9.447, 16.315], [1.016, 8.607, 14.742], [1.619, 2.438, 17.367], [5.722, 4.149, 15.832], [7.275, 9.42, 19.454], [6.072, 4.127, 19.076], [3.892, 7.235, 17.328], [7.951, 6.328, 14.978], [3.74, 8.599, 18.825], [1.956, 9.603, 17.209], [5.941, 1.106, 18.435], [1.124, 7.738, 19.341], [8.676, 6.828, 16.889], [7.109, 5.989, 17.441], [8.564, 4.349, 19.27], [8.318, 7.268, 12.536], [4.316, 3.408, 11.528], [0.507, 2.49, 20.902], [4.69, 0.874, 17.08], [6.155, 0.337, 15.735], [6.581, 9.025, 15.083]]}, "structure_after_r2SCAN": {"cell_angstrom": [10.5, 10.5, 30.0], "elements": "O O O O Si Si O Si Si Si Si O O Si O O O O Si O O O Si O O O Si Si O Si Si Si Si O O O O Si O O O Si O Si O O O O Si O O O O O O Si Si O Si O O O O O Si O O O O Si O O Hf O O O O O O O O O O O O O O Hf O Hf O Hf O O Hf O O O O O Hf Hf O Hf O O O O O Hf O Hf Hf Hf O Hf O Hf O Hf O O O O O O Hf Hf Hf O Hf O O O Hf Hf Hf O O O O Hf Hf O O O Te Te O O Te Te O Te O O O O O Te O O O O O Te O Te", "tags": "111001101011111101001001001001000101011101111011100000110100111010100101112111121122211222112212121121212222222112221212121211122212112121121112111111111111111111111111", "positions_angstrom": [[1.327, 3.002, 10.21], [0.465, 9.264, 12.252], [8.438, 8.37, 16.583], [1.158, 9.436, 7.26], [10.282, 9.322, 8.066], [8.78, 5.945, 13.494], [6.785, 2.494, 12.172], [3.871, 9.848, 6.574], [0.699, 4.296, 13.711], [7.702, 5.45, 6.525], [4.305, 0.053, 9.353], [5.867, 10.053, 9.34], [2.218, 4.758, 13.299], [7.636, 8.553, 12.482], [3.78, 0.572, 18.952], [0.206, 3.211, 12.586], [6.388, 6.367, 6.326], [1.259, 5.56, 10.993], [8.786, 3.986, 8.918], [4.925, 8.612, 6.404], [10.216, 4.701, 9.051], [4.45, 1.598, 8.895], [5.206, 7.167, 7.087], [10.271, 1.052, 11.124], [5.641, 7.363, 8.652], [8.546, 9.056, 5.486], [1.615, 8.703, 13.238], [4.771, 2.083, 7.382], [7.656, 3.997, 5.791], [1.146, 4.549, 9.75], [1.164, 9.407, 5.648], [3.706, 4.853, 7.982], [9.131, 0.048, 5.889], [4.761, 4.719, 9.209], [3.899, 6.18, 7.046], [8.316, 3.503, 10.355], [9.299, 10.493, 7.518], [7.47, 3.879, 11.683], [4.646, 1.086, 12.898], [8.234, 4.517, 12.923], [9.624, 7.906, 7.605], [10.027, 9.955, 11.152], [2.202, 7.352, 12.647], [5.26, 2.557, 12.728], [2.143, 1.492, 12.193], [0.422, 7.996, 5.24], [3.604, 10.348, 10.771], [6.369, 4.973, 11.21], [4.826, 4.726, 10.83], [3.931, 3.467, 7.15], [6.352, 2.299, 7.25], [4.395, 0.877, 6.339], [0.125, 0.099, 5.182], [2.744, 9.601, 5.389], [6.178, 8.779, 13.265], [0.855, 2.185, 11.538], [9.46, 7.758, 5.97], [8.463, 9.591, 11.416], [7.792, 2.586, 6.596], [8.871, 6.288, 5.749], [3.846, 5.842, 11.427], [8.397, 9.13, 13.99], [6.569, 7.994, 11.093], [8.246, 1.367, 5.607], [3.322, 0.408, 12.281], [8.867, 2.793, 7.807], [0.454, 3.651, 15.14], [2.251, 5.004, 8.681], [7.91, 5.144, 8.131], [2.389, 5.87, 12.124], [3.472, 9.816, 8.162], [10.403, 9.386, 9.66], [2.42, 5.445, 19.327], [2.849, 9.748, 13.28], [1.95, 9.125, 24.748], [4.752, 5.944, 18.835], [6.304, 9.489, 20.652], [5.265, 3.381, 14.123], [6.166, 5.475, 20.986], [7.192, 5.627, 24.75], [8.867, 8.846, 20.94], [0.408, 0.419, 15.569], [2.264, 7.375, 22.931], [10.007, 9.13, 24.698], [10.004, 5.634, 24.705], [10.373, 5.695, 13.604], [9.019, 2.154, 17.433], [6.045, 0.377, 24.319], [4.794, 3.884, 22.738], [8.636, 5.63, 23.228], [6.808, 7.372, 19.621], [10.711, 2.209, 16.468], [4.794, 0.377, 22.733], [7.52, 3.879, 22.935], [7.601, 5.49, 19.516], [7.519, 0.378, 22.934], [3.62, 5.751, 21.028], [4.75, 5.637, 24.696], [9.298, 7.027, 18.845], [8.94, 2.224, 21.056], [6.048, 3.879, 24.322], [5.005, 0.546, 20.659], [7.518, 7.379, 22.937], [5.091, 3.801, 20.563], [2.268, 0.377, 22.931], [10.047, 0.378, 22.744], [10.006, 2.128, 24.699], [7.193, 9.129, 24.75], [2.265, 3.881, 22.925], [3.382, 9.126, 23.214], [4.751, 9.13, 24.688], [10.362, 0.424, 20.676], [2.404, 9.23, 19.391], [0.802, 0.377, 24.326], [10.046, 3.881, 22.746], [6.044, 7.378, 24.323], [0.909, 9.152, 20.925], [0.802, 3.878, 24.326], [8.947, 5.688, 21.109], [0.8, 7.376, 24.329], [3.694, 9.142, 21.036], [1.949, 5.623, 24.749], [2.627, 6.131, 17.315], [1.949, 2.13, 24.742], [8.784, 0.357, 19.432], [3.647, 2.076, 21.1], [7.908, 2.256, 19.184], [3.385, 5.628, 23.217], [8.634, 9.129, 23.227], [4.752, 2.129, 24.687], [10.33, 3.914, 20.674], [7.193, 2.128, 24.746], [1.135, 0.31, 19.07], [3.626, 3.72, 19.189], [8.637, 2.128, 23.225], [10.457, 7.308, 20.622], [3.384, 2.13, 23.212], [4.839, 5.057, 16.127], [6.25, 2.066, 20.74], [10.047, 7.375, 22.744], [1.002, 5.591, 20.903], [2.29, 2.182, 19.244], [5.023, 7.294, 20.579], [4.794, 7.377, 22.735], [1.12, 3.946, 19.014], [4.824, 2.272, 16.598], [6.965, 8.521, 9.411], [0.709, 9.266, 16.388], [1.098, 8.386, 14.739], [1.913, 2.11, 17.296], [5.972, 3.672, 15.897], [7.711, 9.108, 19.405], [6.489, 3.786, 18.972], [4.318, 6.873, 17.26], [8.123, 6.242, 14.932], [4.216, 8.288, 18.732], [2.412, 9.322, 17.095], [6.313, 0.766, 18.445], [1.565, 7.407, 19.266], [9.035, 6.584, 16.808], [7.482, 5.768, 17.401], [8.99, 3.999, 19.204], [8.445, 7.109, 12.44], [4.41, 3.322, 11.556], [0.952, 2.148, 20.817], [5.026, 0.45, 17.14], [6.553, 0.107, 15.736], [6.907, 8.808, 15.131]]}, "run_times": ["melt and quench of 2 cells with the learned potential PET-MAD, 64 runs (168 atoms): 2,813 to 6,024 s each on 4 vCPUs (AMD EPYC, Intel Xeon).", "r²SCAN relaxation, 128 runs (168 atoms): 122 to 810 s each on 16 vCPUs (AMD EPYC, Intel Xeon).", "HSE06 single point, 4 runs (168 atoms): 427 to 714 s each on 16 vCPUs (AMD EPYC, Intel Xeon)."]}